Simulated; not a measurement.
{"fragment": "SiOC(CH3)(CHC(CH3)(O))", "formula": "SiC5H7O2", "face": "Mo(111)", "about": "Part of a network of reactions for the thermal atomic layer deposition of Mo on itself. The slab was cut from the crystal at rev-vdW-DF2's lattice (a = 3.149 Å), and is 9.7 Å thick, with its lowest 50% of atoms held. In rev-vdW-DF2 its surface energy is 8% above that of the lowest face that was tried, (110). In rev-vdW-DF2's tests of this slab with Cl, CO and an adatom, a finer k-mesh than the energies' moved an energy of adsorption by up to 0.03 eV (1.5%), a wider cell (where the site was the same) by 0.010 eV (0.6%), and more held layers by 0.06 eV (3.7%), where the percentages are of those energies' mean size.", "method": "Plane-wave PAW DFT. rev-vdW-DF2 made the structures and vibrations, from starts that learned potentials proposed, and r²SCAN+rVV10, optB88-vdW and RPBE are single points on those structures. optB88-vdW is close kin to rev-vdW-DF2, so their agreement shows little, and RPBE has no dispersion, so it binds large fragments too weakly. A star marks what is adsorbed. Each fragment is alone in its cell on a clean face, where a film that grows is crowded and rough. Energies are electronic, with no zero-point energy unless they say so. The slab is Mo84, with its lowest 42 atoms held, in a cell of 1.20 nm² by 27.5 Å, with a dipole correction. Its k-mesh is 2×2 shifted for structures and 3×3 shifted for energies, which are extrapolated from a Gaussian smearing of 0.2 eV. Each energy had a search for lower electronic states. rev-vdW-DF2's also tested for a magnet, and the other methods have spin only where it found one. Free molecules and solids were relaxed in rev-vdW-DF2 too, in cells and meshes of their own, and each method has one cutoff for them and the slab. Atoms count as bonded within 1.22 times the sum of their covalent radii plus 0.1 Å, and hollows of different stacking aren't told apart. Wavenumbers are with the slab held still, so by the reduced mass the stretch of a bond to one of its atoms is too low, by up to about half where that atom is much the lighter.", "search": "The learned potential PET-MAD relaxed 112 starts, which were made by docking it at random sites. It then tried 96 changes to the lowest. Another learned potential relaxed 144 more starts. DFT relaxed 5 of the proposed structures.", "known_errors": ["Against 9 binding energies of H, O and small molecules on Ru, Rh and Ir, derived from measurements, the mean absolute error was 0.33 eV (29% of the mean size) in rev-vdW-DF2, 0.49 (43%) in r²SCAN+rVV10, 0.33 (29%) in optB88-vdW and 0.29 (25%) in RPBE. In rev-vdW-DF2, all of them were too strong. RPBE's error is mostly that of NH₃ and two alkanes, which it binds too weakly or not at all. In rev-vdW-DF2, 7 differences between them of over 0.2 eV (0.61 on average) were 25% off, and 100% had the right sign. So rev-vdW-DF2 missed our pass mark (0.2 eV and 25%, with differences under 50% off and 85% right in sign). Trends between faces are barely tested. No measured case had a halogen, a precursor or a large ligand, or was on Mo or a compound.", "A random 75 early fragments were searched again, about three times as hard and from another seed. In rev-vdW-DF2 that found a state over 0.1 eV lower (3% of a mean formation energy) in 6 of them, by at most 0.8 eV. The larger ones among them had had about 50 to 65 starts on PET-MAD, where later ones have 112."], "first_starts_that_became_something_else_on_PET-MAD": {"acac* + Si*": 34, "cyclo[C(CH3)CHC(CH3)OSiO]*": 4, "SiOC(CC(CH3)(O))(CH3)* + H*": 1, "cyclo[C(CH3)(O)CHC(CH3)OSi]*": 1}, "formation_energy_eV": {"reaction": "5 CH4(g) + 2 H2O(g) + SiH4(g) → SiOC(CH3)(CHC(CH3)(O))* + 10.5 H2(g)", "rev-vdW-DF2": 1.11, "r²SCAN+rVV10": 1.45, "optB88-vdW": 1.16, "RPBE": 3.81, "range": "2.70 eV, 143% of their mean size (0.34 eV without RPBE)", "signs": "agree"}, "in_rev-vdW-DF2": {"bonded": "C to 1 Mo (×3); O to 2 Mo; O to 1 Mo; Si to 7 Mo", "bonds_to_the_slab_Å": {"C5–Mo(s)": [2.33], "O6–Mo(s)": [2.14, 2.16], "C7–Mo(s)": [2.33], "C9–Mo(s)": [2.3], "O14–Mo(s)": [2.26], "Si15–Mo(s)": [2.54, 2.64, 2.65, 2.75, 2.96, 3.03, 3.06]}, "own_bonds_Å": {"C1–C5": 1.51, "C5–O6": 1.42, "C5–C7": 1.44, "C7–C9": 1.41, "C9–C10": 1.49, "C9–O14": 1.4, "O14–Si15": 1.89}, "bader_charge_e": -1.5, "bader_charges_e": {"C1": 0.02, "C5": 0.31, "O6": -1.11, "C7": -0.11, "C9": 0.34, "C10": 0.03, "O14": -1.23, "Si15": 0.15}, "work_function_eV": {"clean": 4.27, "with_it": 3.99}, "d_band_centre_of_the_bonded_atoms_when_clean_eV": -0.17, "largest_move_of_a_slab_atom_Å": 0.21, "wavenumbers_cm-1": "80 106 131 163 179 201 209 222 233 244 275 306 322 329 382 419 474 493 544 592 774 814 825 942 974 989 1004 1059 1148 1219 1282 1326 1346 1402 1409 1409 1420 1469 2838 2909 2911 2967 2996 3017 3032", "poses_and_their_eV_above_it_on_the_structures_mesh": [["C to 1 Mo (×3); O to 2 Mo; O to 1 Mo; Si to 7 Mo", 0.0], ["C to 2 Mo; O to 2 Mo; C to 1 Mo (×2); O to 1 Mo; Si to 7 Mo", 0.07], ["O to 1 Mo (×2); C to 1 Mo; C to 2 Mo; Si to 6 Mo", 0.22], ["C to 2 Mo (×2); O to 1 Mo; C to 1 Mo; Si to 6 Mo", 0.23], ["O to 1 Mo (×2); C to 2 Mo (×2); C to 1 Mo; Si to 6 Mo", 0.38]], "structure_Å": "C1 0.00 0.00 2.54; H2 0.55 -0.72 1.90; H3 0.68 0.80 2.85; H4 -0.34 -0.55 3.43; C5 -1.19 0.55 1.79; O6 -2.08 -0.46 1.34; C7 -1.86 1.75 2.23; H8 -2.95 1.74 2.34; C9 -1.23 3.00 2.32; C10 -1.84 4.20 2.97; H11 -2.93 4.17 2.88; H12 -1.58 4.21 4.04; H13 -1.46 5.13 2.52; O14 0.16 2.99 2.10; Si15 0.94 4.21 0.90; Mo(s) -0.81 2.20 0.20; Mo(s) -2.47 0.25 -0.64; Mo(s) -1.60 -2.15 0.09; Mo(s) 0.87 4.11 -1.65; Mo(s) -1.61 4.63 -0.68; Mo(s) 1.73 1.72 -0.70; Mo(s) 2.60 6.09 -0.67; Mo(s) 0.06 6.53 0.03; Mo(s) 3.38 3.66 0.03"}, "run_times": ["a search for a fragment's poses with the learned potential PET-MAD (99 atoms): 678 s on 16 vCPUs (Intel Xeon).", "relaxations with a learned potential, and not DFT (99 atoms): 27 s on one shared H100.", "rev-vdW-DF2 relaxation of a slab, 6 runs (84 to 99 atoms): 71 to 733 s each on 16 vCPUs (AMD EPYC, Intel Xeon).", "rev-vdW-DF2 single point on a slab, with a search for lower electronic states, 4 runs (84 to 99 atoms): 73 to 1,082 s each on 16 vCPUs (AMD EPYC, Intel Xeon).", "r²SCAN+rVV10 single point on a slab, with a search for lower electronic states, 2 runs (84 to 99 atoms): 220 to 373 s each on 16 vCPUs (AMD EPYC, Intel Xeon).", "optB88-vdW single point on a slab, with a search for lower electronic states, 2 runs (84 to 99 atoms): 70 to 368 s each on 16 vCPUs (AMD EPYC, Intel Xeon).", "RPBE single point on a slab, with a search for lower electronic states, 2 runs (84 to 99 atoms): 80 to 270 s each on 16 vCPUs (AMD EPYC, Intel Xeon).", "rev-vdW-DF2 force constants of an adsorbate by finite differences in the DFT code, 3 runs (99 atoms): 939 to 2,333 s each on 16 vCPUs (AMD EPYC, Intel Xeon)."]}